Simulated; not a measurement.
{"material": "amorphous Ge₀.₆Ba₀.₄O₁.₆ on 4H-SiC", "family": "amorphous insulators on GaN and silicon carbide", "design": {"channel": "4H-SiC", "host": "Ge", "guest": "Ba", "share": 0.4, "nitrogen": 0}, "what": "one periodic stack of amorphous Ge₀.₆Ba₀.₄O₁.₆ and 4H-SiC(0001), with two interfaces", "formula": "Ba15C120Ge23H24O73Si120", "method": "Quenched from the melt with the learned potential PET-MAD, and partly relaxed in r²SCAN with the channel's inner planes held. The barriers use this stack's line-up, HSE06 edges for the channel, and dielectric-dependent PBE0 edges for the vibrating glass. The channel is two mirrored halves, whose backs are capped with hydrogen and face each other across a gap.", "check_against_measurements": {"summary": "Barriers for holes were compared with 18 photoemission values from three groups, mostly of simple oxides on GaN. A change of insulator within one group's values was 0.63 eV off, against 1.03 eV for predicting no change, but among the metal oxides alone it was hardly better than predicting no change. Barriers for electrons failed the same check (1.6 eV off, no better than no change), and oxynitrides, the interface's own dipole and the other properties are unchecked.", "properties": {"barrier for holes": {"bar": "missed, with an error in a change of 0.63 eV, where 0.5 was allowed and predicting no change gives 1.03", "least_change_taken_as_resolved": "0.65 eV"}}, "failed": {"barrier for electrons": "an error in a change of 1.63 eV, against a bar of 0.50 and 1.60 for predicting no change"}}, "known_limit": "Against 12 measured cases on GaN and SiC, ten of this method's conduction edges were within about 0.8 eV, as often high as low. MgO's was about 3 eV too low, and that of an oxide of Al and Ti 1.5 eV too high. So a change in the barrier for electrons between insulators was no better than predicting none.", "caveats": ["By our own rule, a cell is partly crystallised if its cations' strongest Bragg peak is over half a perfect crystal's. Glassy ones have 0.15 to 0.4 of it, and some lie between.", "The hybrid's gaps of these glasses can miss those of real films by about 2 eV either way. Silica's is 9.9 eV against a measured 8.9 (Afanas'ev and Stesmans, 2000), and MgO's barriers on GaN are 2.3 eV for holes and 0.1 for electrons, against a measured 1.2 and 2.8 (Supardan and colleagues, 2019)."], "quench_ps": 13.8, "partly_crystallised": false, "strongest_bragg_peak_of_the_cations": 0.214, "barriers_ev": {"electrons": 0.631, "holes": 2.29}, "r2scan_gap_at_one_k_point_ev": 2.147, "largest_force_left_ev_angstrom": 0.198, "structure_from_learned_potential": {"lattice_angstrom": [[9.228, 5.328, 0.0], [-9.228, 5.328, 0.0], [0.0, 0.0, 49.047]], "sites_fractional": [["Si", 0.9986, 0.5044, 0.5578], ["Si", 0.1675, 0.8357, 0.5579], ["Si", 0.9986, 0.0033, 0.5584], ["Si", 0.1584, 0.3344, 0.5612], ["Si", 0.3342, 0.6677, 0.5589], ["Si", 0.3322, 0.1699, 0.5622], ["Si", 0.5104, 0.507, 0.5596], ["Si", 0.6708, 0.8343, 0.5579], ["Si", 0.4972, 0.9987, 0.558], ["Si", 0.6684, 0.3355, 0.5583], ["Si", 0.8353, 0.6696, 0.5565], ["Si", 0.8287, 0.1611, 0.5588], ["C", 0.1681, 0.6682, 0.5456], ["C", 0.3329, 0.0036, 0.5462], ["C", 0.1668, 0.1714, 0.5474], ["C", 0.3342, 0.4994, 0.5484], ["C", 0.5012, 0.8332, 0.546], ["C", 0.5004, 0.335, 0.5472], ["C", 0.6692, 0.6695, 0.5446], ["C", 0.833, 0.0006, 0.5447], ["C", 0.6645, 0.166, 0.5463], ["C", 0.8329, 0.5015, 0.5448], ["C", 0.0024, 0.837, 0.5457], ["C", 0.9951, 0.3337, 0.5466], ["Si", 0.1671, 0.667, 0.5072], ["Si", 0.3332, 0.0012, 0.5077], ["Si", 0.1671, 0.168, 0.5084], ["Si", 0.3333, 0.4993, 0.5084], ["Si", 0.5001, 0.8332, 0.5074], ["Si", 0.4994, 0.3333, 0.5082], ["Si", 0.6667, 0.6669, 0.5068], ["Si", 0.8333, 0.0002, 0.507], ["Si", 0.6662, 0.1664, 0.5075], ["Si", 0.833, 0.4999, 0.5068], ["Si", 0.0008, 0.8344, 0.5072], ["Si", 0.9992, 0.3329, 0.5078], ["C", 0.1667, 0.5, 0.4947], ["C", 0.3333, 0.8333, 0.4947], ["C", 0.1667, 1.0, 0.4947], ["C", 0.3333, 0.3333, 0.4947], ["C", 0.5, 0.6667, 0.4947], ["C", 0.5, 0.1667, 0.4947], ["C", 0.6667, 0.5, 0.4947], ["C", 0.8333, 0.8333, 0.4947], ["C", 0.6667, 1.0, 0.4947], ["C", 0.8333, 0.3333, 0.4947], ["C", 0.0, 0.6667, 0.4947], ["C", 0.0, 0.1667, 0.4947], ["Si", 0.1667, 0.5, 0.4561], ["Si", 0.3333, 0.8333, 0.4561], ["Si", 0.1667, 1.0, 0.4561], ["Si", 0.3333, 0.3333, 0.4561], ["Si", 0.5, 0.6667, 0.4561], ["Si", 0.5, 0.1667, 0.4561], ["Si", 0.6667, 0.5, 0.4561], ["Si", 0.8333, 0.8333, 0.4561], ["Si", 0.6667, 1.0, 0.4561], ["Si", 0.8333, 0.3333, 0.4561], ["Si", 0.0, 0.6667, 0.4561], ["Si", 0.0, 0.1667, 0.4561], ["C", 0.1667, 0.6667, 0.4432], ["C", 0.3333, 0.0, 0.4432], ["C", 0.1667, 0.1667, 0.4432], ["C", 0.3333, 0.5, 0.4432], ["C", 0.5, 0.8333, 0.4432], ["C", 0.5, 0.3333, 0.4432], ["C", 0.6667, 0.6667, 0.4432], ["C", 0.8333, 0.0, 0.4432], ["C", 0.6667, 0.1667, 0.4432], ["C", 0.8333, 0.5, 0.4432], ["C", 0.0, 0.8333, 0.4432], ["C", 0.0, 0.3333, 0.4432], ["Si", 0.1667, 0.6667, 0.4047], ["Si", 0.3333, 0.0, 0.4047], ["Si", 0.1667, 0.1667, 0.4047], ["Si", 0.3333, 0.5, 0.4047], ["Si", 0.5, 0.8333, 0.4047], ["Si", 0.5, 0.3333, 0.4047], ["Si", 0.6667, 0.6667, 0.4047], ["Si", 0.8333, 0.0, 0.4047], ["Si", 0.6667, 0.1667, 0.4047], ["Si", 0.8333, 0.5, 0.4047], ["Si", 0.0, 0.8333, 0.4047], ["Si", 0.0, 0.3333, 0.4047], ["C", 1.0, 0.5, 0.392], ["C", 0.1667, 0.8333, 0.392], ["C", 0.0, 0.0, 0.392], ["C", 0.1667, 0.3333, 0.392], ["C", 0.3333, 0.6667, 0.392], ["C", 0.3333, 0.1667, 0.392], ["C", 0.5, 0.5, 0.392], ["C", 0.6667, 0.8333, 0.392], ["C", 0.5, 1.0, 0.392], ["C", 0.6667, 0.3333, 0.392], ["C", 0.8333, 0.6667, 0.392], ["C", 0.8333, 0.1667, 0.392], ["Si", 1.0, 0.5, 0.3534], ["Si", 0.1667, 0.8333, 0.3534], ["Si", 0.0, 0.0, 0.3534], ["Si", 0.1667, 0.3333, 0.3534], ["Si", 0.3333, 0.6667, 0.3534], ["Si", 0.3333, 0.1667, 0.3534], ["Si", 0.5, 0.5, 0.3534], ["Si", 0.6667, 0.8333, 0.3534], ["Si", 0.5, 1.0, 0.3534], ["Si", 0.6667, 0.3333, 0.3534], ["Si", 0.8333, 0.6667, 0.3534], ["Si", 0.8333, 0.1667, 0.3534], ["C", 0.1667, 0.6667, 0.3405], ["C", 0.3333, 0.0, 0.3405], ["C", 0.1667, 0.1667, 0.3405], ["C", 0.3333, 0.5, 0.3405], ["C", 0.5, 0.8333, 0.3405], ["C", 0.5, 0.3333, 0.3405], ["C", 0.6667, 0.6667, 0.3405], ["C", 0.8333, 0.0, 0.3405], ["C", 0.6667, 0.1667, 0.3405], ["C", 0.8333, 0.5, 0.3405], ["C", 0.0, 0.8333, 0.3405], ["C", 0.0, 0.3333, 0.3405], ["H", 0.1667, 0.6667, 0.3187], ["H", 0.3333, 0.0, 0.3187], ["H", 0.1667, 0.1667, 0.3187], ["H", 0.3333, 0.5, 0.3187], ["H", 0.5, 0.8333, 0.3187], ["H", 0.5, 0.3333, 0.3187], ["H", 0.6667, 0.6667, 0.3187], ["H", 0.8333, 0.0, 0.3187], ["H", 0.6667, 0.1667, 0.3187], ["H", 0.8333, 0.5, 0.3187], ["H", 0.0, 0.8333, 0.3187], ["H", 0.0, 0.3333, 0.3187], ["Si", 0.9904, 0.4965, 0.9994], ["Si", 0.1635, 0.8334, 0.0067], ["Si", 0.9987, 0.9985, 0.9982], ["Si", 0.1622, 0.3364, 0.9968], ["Si", 0.3348, 0.6705, 0.9994], ["Si", 0.3347, 0.1738, 0.9986], ["Si", 0.4958, 0.499, 0.9992], ["Si", 0.6664, 0.836, 0.9999], ["Si", 0.5011, 0.0029, 0.0007], ["Si", 0.6669, 0.3333, 0.0011], ["Si", 0.8273, 0.6617, 0.9991], ["Si", 0.832, 0.1661, 0.9977], ["C", 0.1643, 0.6652, 0.0118], ["C", 0.3316, 0.0031, 0.0118], ["C", 0.1661, 0.1691, 0.0112], ["C", 0.331, 0.5022, 0.0117], ["C", 0.499, 0.8351, 0.0132], ["C", 0.4993, 0.335, 0.0129], ["C", 0.6641, 0.6669, 0.0118], ["C", 0.8331, 0.9997, 0.0124], ["C", 0.6655, 0.1666, 0.013], ["C", 0.8303, 0.5008, 0.0138], ["C", 0.9951, 0.8295, 0.0126], ["C", 0.9974, 0.3346, 0.0121], ["Si", 0.1661, 0.6653, 0.0516], ["Si", 0.3335, 0.0016, 0.0517], ["Si", 0.1664, 0.168, 0.0502], ["Si", 0.3328, 0.5001, 0.0506], ["Si", 0.5006, 0.8336, 0.0515], ["Si", 0.4996, 0.334, 0.0512], ["Si", 0.6661, 0.6665, 0.0508], ["Si", 0.8336, 0.0006, 0.0507], ["Si", 0.6673, 0.1666, 0.0512], ["Si", 0.8326, 0.4997, 0.0516], ["Si", 0.9983, 0.8326, 0.0518], ["Si", 0.9993, 0.3329, 0.0505], ["C", 0.1667, 0.5, 0.0641], ["C", 0.3333, 0.8333, 0.0641], ["C", 0.1667, 1.0, 0.0641], ["C", 0.3333, 0.3333, 0.0641], ["C", 0.5, 0.6667, 0.0641], ["C", 0.5, 0.1667, 0.0641], ["C", 0.6667, 0.5, 0.0641], ["C", 0.8333, 0.8333, 0.0641], ["C", 0.6667, 1.0, 0.0641], ["C", 0.8333, 0.3333, 0.0641], ["C", 0.0, 0.6667, 0.0641], ["C", 0.0, 0.1667, 0.0641], ["Si", 0.1667, 0.5, 0.1027], ["Si", 0.3333, 0.8333, 0.1027], ["Si", 0.1667, 1.0, 0.1027], ["Si", 0.3333, 0.3333, 0.1027], ["Si", 0.5, 0.6667, 0.1027], ["Si", 0.5, 0.1667, 0.1027], ["Si", 0.6667, 0.5, 0.1027], ["Si", 0.8333, 0.8333, 0.1027], ["Si", 0.6667, 1.0, 0.1027], ["Si", 0.8333, 0.3333, 0.1027], ["Si", 0.0, 0.6667, 0.1027], ["Si", 0.0, 0.1667, 0.1027], ["C", 0.1667, 0.6667, 0.1155], ["C", 0.3333, 0.0, 0.1155], ["C", 0.1667, 0.1667, 0.1155], ["C", 0.3333, 0.5, 0.1155], ["C", 0.5, 0.8333, 0.1155], ["C", 0.5, 0.3333, 0.1155], ["C", 0.6667, 0.6667, 0.1155], ["C", 0.8333, 0.0, 0.1155], ["C", 0.6667, 0.1667, 0.1155], ["C", 0.8333, 0.5, 0.1155], ["C", 0.0, 0.8333, 0.1155], ["C", 0.0, 0.3333, 0.1155], ["Si", 0.1667, 0.6667, 0.154], ["Si", 0.3333, 0.0, 0.154], ["Si", 0.1667, 0.1667, 0.154], ["Si", 0.3333, 0.5, 0.154], ["Si", 0.5, 0.8333, 0.154], ["Si", 0.5, 0.3333, 0.154], ["Si", 0.6667, 0.6667, 0.154], ["Si", 0.8333, 0.0, 0.154], ["Si", 0.6667, 0.1667, 0.154], ["Si", 0.8333, 0.5, 0.154], ["Si", 0.0, 0.8333, 0.154], ["Si", 0.0, 0.3333, 0.154], ["C", 1.0, 0.5, 0.1667], ["C", 0.1667, 0.8333, 0.1667], ["C", 0.0, 0.0, 0.1667], ["C", 0.1667, 0.3333, 0.1667], ["C", 0.3333, 0.6667, 0.1667], ["C", 0.3333, 0.1667, 0.1667], ["C", 0.5, 0.5, 0.1667], ["C", 0.6667, 0.8333, 0.1667], ["C", 0.5, 1.0, 0.1667], ["C", 0.6667, 0.3333, 0.1667], ["C", 0.8333, 0.6667, 0.1667], ["C", 0.8333, 0.1667, 0.1667], ["Si", 1.0, 0.5, 0.2053], ["Si", 0.1667, 0.8333, 0.2053], ["Si", 0.0, 0.0, 0.2053], ["Si", 0.1667, 0.3333, 0.2053], ["Si", 0.3333, 0.6667, 0.2053], ["Si", 0.3333, 0.1667, 0.2053], ["Si", 0.5, 0.5, 0.2053], ["Si", 0.6667, 0.8333, 0.2053], ["Si", 0.5, 1.0, 0.2053], ["Si", 0.6667, 0.3333, 0.2053], ["Si", 0.8333, 0.6667, 0.2053], ["Si", 0.8333, 0.1667, 0.2053], ["C", 0.1667, 0.6667, 0.2182], ["C", 0.3333, 0.0, 0.2182], ["C", 0.1667, 0.1667, 0.2182], ["C", 0.3333, 0.5, 0.2182], ["C", 0.5, 0.8333, 0.2182], ["C", 0.5, 0.3333, 0.2182], ["C", 0.6667, 0.6667, 0.2182], ["C", 0.8333, 0.0, 0.2182], ["C", 0.6667, 0.1667, 0.2182], ["C", 0.8333, 0.5, 0.2182], ["C", 0.0, 0.8333, 0.2182], ["C", 0.0, 0.3333, 0.2182], ["H", 0.1667, 0.6667, 0.24], ["H", 0.3333, 0.0, 0.24], ["H", 0.1667, 0.1667, 0.24], ["H", 0.3333, 0.5, 0.24], ["H", 0.5, 0.8333, 0.24], ["H", 0.5, 0.3333, 0.24], ["H", 0.6667, 0.6667, 0.24], ["H", 0.8333, 0.0, 0.24], ["H", 0.6667, 0.1667, 0.24], ["H", 0.8333, 0.5, 0.24], ["H", 0.0, 0.8333, 0.24], ["H", 0.0, 0.3333, 0.24], ["Ge", 0.9761, 0.2266, 0.8668], ["Ge", 0.2657, 0.4374, 0.7362], ["O", 0.6852, 0.3417, 0.5918], ["O", 0.8394, 0.8429, 0.6311], ["Ge", 0.4532, 0.3405, 0.9438], ["O", 0.5473, 0.5338, 0.5926], ["O", 0.1869, 0.5761, 0.8592], ["O", 0.8905, 0.0015, 0.7396], ["Ge", 0.8051, 0.4915, 0.9479], ["Ge", 0.029, 0.3296, 0.6263], ["Ge", 0.3305, 0.394, 0.8891], ["O", 0.2172, 0.3001, 0.7594], ["Ge", 0.3262, 0.8276, 0.6068], ["Ba", 0.1005, 0.8976, 0.7421], ["Ba", 0.6451, 0.5614, 0.6981], ["O", 0.5158, 0.8542, 0.9177], ["O", 0.8238, 0.687, 0.7371], ["O", 0.3528, 0.2082, 0.6649], ["Ge", 0.4763, 0.0679, 0.7222], ["O", 0.6, 0.72, 0.8639], ["O", 0.9813, 0.148, 0.6339], ["O", 0.6456, 0.8305, 0.9661], ["O", 0.7759, 0.6039, 0.7905], ["O", 0.5988, 0.4139, 0.7491], ["Ba", 0.3139, 0.7481, 0.7812], ["O", 0.1403, 0.2962, 0.8855], ["O", 0.8332, 0.3928, 0.7017], ["O", 0.6895, 0.5243, 0.8391], ["O", 0.8698, 0.2506, 0.8897], ["O", 0.4939, 0.9955, 0.9673], ["O", 0.6756, 0.3398, 0.9678], ["O", 0.0804, 0.6763, 0.7103], ["Ge", 0.5022, 0.8522, 0.9519], ["O", 0.9952, 0.5219, 0.5913], ["O", 0.335, 0.3937, 0.7052], ["O", 0.5713, 0.7748, 0.6875], ["O", 0.8141, 0.1346, 0.5919], ["O", 0.4879, 0.4893, 0.9656], ["O", 0.9731, 0.5076, 0.9666], ["Ba", 0.6812, 0.7806, 0.7697], ["O", 0.3699, 0.1542, 0.7229], ["Ge", 0.6916, 0.8328, 0.6603], ["Ba", 0.3069, 0.6952, 0.6843], ["Ba", 0.415, 0.3093, 0.79], ["O", 0.092, 0.4164, 0.7254], ["O", 0.326, 0.8662, 0.6404], ["O", 0.0538, 0.7657, 0.8032], ["Ge", 0.8366, 0.0007, 0.6126], ["O", 0.4823, 0.9811, 0.5917], ["O", 0.176, 0.8342, 0.5918], ["O", 0.8902, 0.5281, 0.9168], ["Ge", 0.875, 0.645, 0.8219], ["O", 0.1287, 0.5127, 0.7983], ["O", 0.8713, 0.3493, 0.6317], ["Ba", 0.4173, 0.8068, 0.8681], ["O", 0.9885, 0.301, 0.8343], ["O", 0.4255, 0.4054, 0.8589], ["O", 0.3635, 0.8906, 0.7289], ["Ge", 0.2929, 0.2138, 0.6973], ["Ge", 0.9891, 0.5051, 0.7225], ["Ba", 0.5802, 0.1438, 0.6359], ["Ge", 0.838, 0.4707, 0.6113], ["O", 0.8915, 0.7909, 0.8422], ["O", 0.9078, 0.4793, 0.7554], ["O", 0.4957, 0.5949, 0.8096], ["O", 0.3334, 0.277, 0.9154], ["O", 0.3881, 0.6151, 0.7433], ["O", 0.8384, 0.6635, 0.5899], ["Ge", 0.2036, 0.9393, 0.8136], ["O", 0.1654, 0.4547, 0.6465], ["O", 0.3279, 0.9211, 0.8331], ["O", 0.9973, 0.9747, 0.9664], ["O", 0.359, 0.1868, 0.9653], ["O", 0.6906, 0.8313, 0.5913], ["Ge", 0.0757, 0.4987, 0.8318], ["O", 0.3322, 0.6786, 0.5928], ["O", 0.8292, 0.1607, 0.9656], ["O", 0.1382, 0.3448, 0.5944], ["Ba", 0.718, 0.3679, 0.8783], ["O", 0.6194, 0.4291, 0.9256], ["Ge", 0.7091, 0.6669, 0.6144], ["O", 0.9856, 0.003, 0.5913], ["Ba", 0.3587, 0.3971, 0.6296], ["O", 0.2851, 0.0124, 0.782], ["O", 0.8154, 0.6455, 0.9655], ["O", 0.6935, 0.9684, 0.6386], ["Ba", 0.9626, 0.2375, 0.7783], ["O", 0.342, 0.6948, 0.9657], ["Ba", 0.6603, 0.7035, 0.9145], ["Ge", 0.7481, 0.2048, 0.7063], ["O", 0.3311, 0.1722, 0.5951], ["O", 0.9184, 0.5172, 0.8359], ["Ba", 0.9882, 0.1315, 0.9324], ["O", 0.1606, 0.3461, 0.9642], ["O", 0.8556, 0.9814, 0.8033], ["O", 0.3829, 0.5553, 0.9052], ["O", 0.6556, 0.1443, 0.7383], ["Ba", 0.133, 0.5178, 0.9243], ["Ge", 0.5572, 0.5795, 0.8416], ["Ge", 0.7751, 0.5351, 0.7578], ["O", 0.1355, 0.0543, 0.8252], ["Ba", 0.1261, 0.9791, 0.6357], ["O", 0.5921, 0.6525, 0.6429], ["Ge", 0.9445, 0.9675, 0.8315], ["Ge", 0.9169, 0.027, 0.7052], ["O", 0.9183, 0.042, 0.8619], ["O", 0.8521, 0.8815, 0.682], ["O", 0.1059, 0.0861, 0.6988], ["O", 0.8605, 0.1472, 0.6927], ["O", 0.5752, 0.1238, 0.6897], ["O", 0.7581, 0.5391, 0.6339]]}, "structure_after_r2scan": {"lattice_angstrom": [[9.228, 5.328, 0.0], [-9.228, 5.328, 0.0], [0.0, 0.0, 49.047]], "sites_fractional": [["Si", 0.9983, 0.5031, 0.5578], ["Si", 0.1667, 0.834, 0.5574], ["Si", 0.9972, 0.0011, 0.5582], ["Si", 0.1581, 0.3324, 0.5611], ["Si", 0.3334, 0.6657, 0.5587], ["Si", 0.3316, 0.168, 0.5618], ["Si", 0.5101, 0.5055, 0.5598], ["Si", 0.6696, 0.8332, 0.558], ["Si", 0.4964, 0.9971, 0.5578], ["Si", 0.6678, 0.3335, 0.5582], ["Si", 0.8346, 0.6685, 0.5567], ["Si", 0.8282, 0.1597, 0.5589], ["C", 0.1674, 0.6665, 0.5455], ["C", 0.3325, 0.0022, 0.546], ["C", 0.1658, 0.1693, 0.5473], ["C", 0.3338, 0.4977, 0.5485], ["C", 0.5004, 0.8318, 0.5459], ["C", 0.5002, 0.3337, 0.5473], ["C", 0.6684, 0.6684, 0.5448], ["C", 0.8321, 0.9994, 0.5447], ["C", 0.6641, 0.1645, 0.5463], ["C", 0.8324, 0.5004, 0.5449], ["C", 0.0016, 0.8355, 0.5456], ["C", 0.9949, 0.3325, 0.5468], ["Si", 0.1669, 0.6666, 0.5072], ["Si", 0.3331, 0.0011, 0.5076], ["Si", 0.1669, 0.1676, 0.5083], ["Si", 0.3334, 0.499, 0.5084], ["Si", 0.5001, 0.8329, 0.5074], ["Si", 0.4995, 0.3331, 0.5082], ["Si", 0.6667, 0.6668, 0.5069], ["Si", 0.8331, 1.0, 0.507], ["Si", 0.666, 0.166, 0.5075], ["Si", 0.8329, 0.4997, 0.5069], ["Si", 0.0006, 0.8341, 0.5072], ["Si", 0.999, 0.3326, 0.5078], ["C", 0.1667, 0.5, 0.4947], ["C", 0.3333, 0.8333, 0.4947], ["C", 0.1667, 1.0, 0.4947], ["C", 0.3333, 0.3333, 0.4947], ["C", 0.5, 0.6667, 0.4947], ["C", 0.5, 0.1667, 0.4947], ["C", 0.6667, 0.5, 0.4947], ["C", 0.8333, 0.8333, 0.4947], ["C", 0.6667, 1.0, 0.4947], ["C", 0.8333, 0.3333, 0.4947], ["C", 0.0, 0.6667, 0.4947], ["C", 0.0, 0.1667, 0.4947], ["Si", 0.1667, 0.5, 0.4561], ["Si", 0.3333, 0.8333, 0.4561], ["Si", 0.1667, 1.0, 0.4561], ["Si", 0.3333, 0.3333, 0.4561], ["Si", 0.5, 0.6667, 0.4561], ["Si", 0.5, 0.1667, 0.4561], ["Si", 0.6667, 0.5, 0.4561], ["Si", 0.8333, 0.8333, 0.4561], ["Si", 0.6667, 1.0, 0.4561], ["Si", 0.8333, 0.3333, 0.4561], ["Si", 0.0, 0.6667, 0.4561], ["Si", 0.0, 0.1667, 0.4561], ["C", 0.1667, 0.6667, 0.4432], ["C", 0.3333, 0.0, 0.4432], ["C", 0.1667, 0.1667, 0.4432], ["C", 0.3333, 0.5, 0.4432], ["C", 0.5, 0.8333, 0.4432], ["C", 0.5, 0.3333, 0.4432], ["C", 0.6667, 0.6667, 0.4432], ["C", 0.8333, 0.0, 0.4432], ["C", 0.6667, 0.1667, 0.4432], ["C", 0.8333, 0.5, 0.4432], ["C", 0.0, 0.8333, 0.4432], ["C", 0.0, 0.3333, 0.4432], ["Si", 0.1667, 0.6667, 0.4047], ["Si", 0.3333, 0.0, 0.4047], ["Si", 0.1667, 0.1667, 0.4047], ["Si", 0.3333, 0.5, 0.4047], ["Si", 0.5, 0.8333, 0.4047], ["Si", 0.5, 0.3333, 0.4047], ["Si", 0.6667, 0.6667, 0.4047], ["Si", 0.8333, 0.0, 0.4047], ["Si", 0.6667, 0.1667, 0.4047], ["Si", 0.8333, 0.5, 0.4047], ["Si", 0.0, 0.8333, 0.4047], ["Si", 0.0, 0.3333, 0.4047], ["C", 1.0, 0.5, 0.392], ["C", 0.1667, 0.8333, 0.392], ["C", 0.0, 0.0, 0.392], ["C", 0.1667, 0.3333, 0.392], ["C", 0.3333, 0.6667, 0.392], ["C", 0.3333, 0.1667, 0.392], ["C", 0.5, 0.5, 0.392], ["C", 0.6667, 0.8333, 0.392], ["C", 0.5, 1.0, 0.392], ["C", 0.6667, 0.3333, 0.392], ["C", 0.8333, 0.6667, 0.392], ["C", 0.8333, 0.1667, 0.392], ["Si", 1.0, 0.5, 0.3534], ["Si", 0.1667, 0.8333, 0.3534], ["Si", 0.0, 0.0, 0.3534], ["Si", 0.1667, 0.3333, 0.3534], ["Si", 0.3333, 0.6667, 0.3534], ["Si", 0.3333, 0.1667, 0.3534], ["Si", 0.5, 0.5, 0.3534], ["Si", 0.6667, 0.8333, 0.3534], ["Si", 0.5, 1.0, 0.3534], ["Si", 0.6667, 0.3333, 0.3534], ["Si", 0.8333, 0.6667, 0.3534], ["Si", 0.8333, 0.1667, 0.3534], ["C", 0.1667, 0.6667, 0.3405], ["C", 0.3333, 0.0, 0.3405], ["C", 0.1667, 0.1667, 0.3405], ["C", 0.3333, 0.5, 0.3405], ["C", 0.5, 0.8333, 0.3405], ["C", 0.5, 0.3333, 0.3405], ["C", 0.6667, 0.6667, 0.3405], ["C", 0.8333, 0.0, 0.3405], ["C", 0.6667, 0.1667, 0.3405], ["C", 0.8333, 0.5, 0.3405], ["C", 0.0, 0.8333, 0.3405], ["C", 0.0, 0.3333, 0.3405], ["H", 0.1667, 0.6667, 0.3187], ["H", 0.3333, 0.0, 0.3187], ["H", 0.1667, 0.1667, 0.3187], ["H", 0.3333, 0.5, 0.3187], ["H", 0.5, 0.8333, 0.3187], ["H", 0.5, 0.3333, 0.3187], ["H", 0.6667, 0.6667, 0.3187], ["H", 0.8333, 0.0, 0.3187], ["H", 0.6667, 0.1667, 0.3187], ["H", 0.8333, 0.5, 0.3187], ["H", 0.0, 0.8333, 0.3187], ["H", 0.0, 0.3333, 0.3187], ["Si", 0.9934, 0.4946, 0.0002], ["Si", 0.1653, 0.8327, 0.0067], ["Si", 0.9994, 0.9965, 0.9985], ["Si", 0.1646, 0.335, 0.9972], ["Si", 0.3364, 0.669, 0.9999], ["Si", 0.3372, 0.1718, 0.9994], ["Si", 0.4992, 0.4979, 0.9993], ["Si", 0.6679, 0.8351, 0.0002], ["Si", 0.5018, 0.0013, 0.0008], ["Si", 0.6671, 0.332, 0.0017], ["Si", 0.8318, 0.6616, 0.9991], ["Si", 0.8334, 0.1655, 0.998], ["C", 0.166, 0.6644, 0.012], ["C", 0.3332, 0.0013, 0.0124], ["C", 0.1673, 0.1673, 0.0112], ["C", 0.3337, 0.501, 0.0116], ["C", 0.5005, 0.8342, 0.0134], ["C", 0.5011, 0.3344, 0.0135], ["C", 0.6671, 0.6665, 0.0116], ["C", 0.8343, 0.9992, 0.0125], ["C", 0.6664, 0.1658, 0.013], ["C", 0.8321, 0.4992, 0.0138], ["C", 0.9974, 0.8291, 0.0129], ["C", 0.9996, 0.3328, 0.0124], ["Si", 0.1663, 0.6653, 0.0518], ["Si", 0.3336, 0.001, 0.0519], ["Si", 0.1665, 0.1676, 0.0502], ["Si", 0.3334, 0.4999, 0.0506], ["Si", 0.5009, 0.8335, 0.0515], ["Si", 0.4998, 0.3339, 0.0515], ["Si", 0.6667, 0.6663, 0.0507], ["Si", 0.8338, 0.0005, 0.0507], ["Si", 0.6673, 0.1664, 0.0512], ["Si", 0.8326, 0.4994, 0.0516], ["Si", 0.9987, 0.8324, 0.0518], ["Si", 0.9995, 0.3324, 0.0506], ["C", 0.1667, 0.5, 0.0641], ["C", 0.3333, 0.8333, 0.0641], ["C", 0.1667, 1.0, 0.0641], ["C", 0.3333, 0.3333, 0.0641], ["C", 0.5, 0.6667, 0.0641], ["C", 0.5, 0.1667, 0.0641], ["C", 0.6667, 0.5, 0.0641], ["C", 0.8333, 0.8333, 0.0641], ["C", 0.6667, 1.0, 0.0641], ["C", 0.8333, 0.3333, 0.0641], ["C", 0.0, 0.6667, 0.0641], ["C", 0.0, 0.1667, 0.0641], ["Si", 0.1667, 0.5, 0.1027], ["Si", 0.3333, 0.8333, 0.1027], ["Si", 0.1667, 1.0, 0.1027], ["Si", 0.3333, 0.3333, 0.1027], ["Si", 0.5, 0.6667, 0.1027], ["Si", 0.5, 0.1667, 0.1027], ["Si", 0.6667, 0.5, 0.1027], ["Si", 0.8333, 0.8333, 0.1027], ["Si", 0.6667, 1.0, 0.1027], ["Si", 0.8333, 0.3333, 0.1027], ["Si", 0.0, 0.6667, 0.1027], ["Si", 0.0, 0.1667, 0.1027], ["C", 0.1667, 0.6667, 0.1155], ["C", 0.3333, 0.0, 0.1155], ["C", 0.1667, 0.1667, 0.1155], ["C", 0.3333, 0.5, 0.1155], ["C", 0.5, 0.8333, 0.1155], ["C", 0.5, 0.3333, 0.1155], ["C", 0.6667, 0.6667, 0.1155], ["C", 0.8333, 0.0, 0.1155], ["C", 0.6667, 0.1667, 0.1155], ["C", 0.8333, 0.5, 0.1155], ["C", 0.0, 0.8333, 0.1155], ["C", 0.0, 0.3333, 0.1155], ["Si", 0.1667, 0.6667, 0.154], ["Si", 0.3333, 0.0, 0.154], ["Si", 0.1667, 0.1667, 0.154], ["Si", 0.3333, 0.5, 0.154], ["Si", 0.5, 0.8333, 0.154], ["Si", 0.5, 0.3333, 0.154], ["Si", 0.6667, 0.6667, 0.154], ["Si", 0.8333, 0.0, 0.154], ["Si", 0.6667, 0.1667, 0.154], ["Si", 0.8333, 0.5, 0.154], ["Si", 0.0, 0.8333, 0.154], ["Si", 0.0, 0.3333, 0.154], ["C", 1.0, 0.5, 0.1667], ["C", 0.1667, 0.8333, 0.1667], ["C", 0.0, 0.0, 0.1667], ["C", 0.1667, 0.3333, 0.1667], ["C", 0.3333, 0.6667, 0.1667], ["C", 0.3333, 0.1667, 0.1667], ["C", 0.5, 0.5, 0.1667], ["C", 0.6667, 0.8333, 0.1667], ["C", 0.5, 1.0, 0.1667], ["C", 0.6667, 0.3333, 0.1667], ["C", 0.8333, 0.6667, 0.1667], ["C", 0.8333, 0.1667, 0.1667], ["Si", 1.0, 0.5, 0.2053], ["Si", 0.1667, 0.8333, 0.2053], ["Si", 0.0, 0.0, 0.2053], ["Si", 0.1667, 0.3333, 0.2053], ["Si", 0.3333, 0.6667, 0.2053], ["Si", 0.3333, 0.1667, 0.2053], ["Si", 0.5, 0.5, 0.2053], ["Si", 0.6667, 0.8333, 0.2053], ["Si", 0.5, 1.0, 0.2053], ["Si", 0.6667, 0.3333, 0.2053], ["Si", 0.8333, 0.6667, 0.2053], ["Si", 0.8333, 0.1667, 0.2053], ["C", 0.1667, 0.6667, 0.2182], ["C", 0.3333, 0.0, 0.2182], ["C", 0.1667, 0.1667, 0.2182], ["C", 0.3333, 0.5, 0.2182], ["C", 0.5, 0.8333, 0.2182], ["C", 0.5, 0.3333, 0.2182], ["C", 0.6667, 0.6667, 0.2182], ["C", 0.8333, 0.0, 0.2182], ["C", 0.6667, 0.1667, 0.2182], ["C", 0.8333, 0.5, 0.2182], ["C", 0.0, 0.8333, 0.2182], ["C", 0.0, 0.3333, 0.2182], ["H", 0.1667, 0.6667, 0.24], ["H", 0.3333, 0.0, 0.24], ["H", 0.1667, 0.1667, 0.24], ["H", 0.3333, 0.5, 0.24], ["H", 0.5, 0.8333, 0.24], ["H", 0.5, 0.3333, 0.24], ["H", 0.6667, 0.6667, 0.24], ["H", 0.8333, 0.0, 0.24], ["H", 0.6667, 0.1667, 0.24], ["H", 0.8333, 0.5, 0.24], ["H", 0.0, 0.8333, 0.24], ["H", 0.0, 0.3333, 0.24], ["Ge", 0.0177, 0.2106, 0.8673], ["Ge", 0.2685, 0.3986, 0.7385], ["O", 0.6855, 0.3371, 0.5918], ["O", 0.8334, 0.8371, 0.6318], ["Ge", 0.4896, 0.3372, 0.9464], ["O", 0.5468, 0.53, 0.5929], ["O", 0.2122, 0.5556, 0.8608], ["O", 0.8857, 0.9751, 0.7413], ["Ge", 0.8232, 0.4925, 0.9479], ["Ge", 0.0274, 0.3209, 0.6259], ["Ge", 0.3645, 0.3805, 0.8921], ["O", 0.2237, 0.2606, 0.7614], ["Ge", 0.3244, 0.8237, 0.6061], ["Ba", 0.1004, 0.8924, 0.746], ["Ba", 0.6128, 0.5737, 0.7066], ["O", 0.511, 0.844, 0.9178], ["O", 0.8285, 0.6606, 0.7403], ["O", 0.3383, 0.1823, 0.6634], ["Ge", 0.482, 0.0595, 0.7193], ["O", 0.6489, 0.7046, 0.8677], ["O", 0.9775, 0.1398, 0.634], ["O", 0.6468, 0.8304, 0.9664], ["O", 0.8066, 0.5967, 0.7937], ["O", 0.5947, 0.3986, 0.7567], ["Ba", 0.3072, 0.7231, 0.7705], ["O", 0.1733, 0.2846, 0.8885], ["O", 0.8616, 0.3873, 0.7047], ["O", 0.7311, 0.506, 0.8423], ["O", 0.8944, 0.2241, 0.8875], ["O", 0.4942, 0.9928, 0.9673], ["O", 0.6718, 0.3416, 0.9679], ["O", 0.1111, 0.6561, 0.7245], ["Ge", 0.5024, 0.8496, 0.952], ["O", 0.9956, 0.5199, 0.5914], ["O", 0.3133, 0.3582, 0.705], ["O", 0.5444, 0.7662, 0.685], ["O", 0.814, 0.1334, 0.5922], ["O", 0.4993, 0.4854, 0.9657], ["O", 0.979, 0.5003, 0.9672], ["Ba", 0.6985, 0.758, 0.7789], ["O", 0.3729, 0.142, 0.7214], ["Ge", 0.6772, 0.8206, 0.6598], ["Ba", 0.2817, 0.6773, 0.681], ["Ba", 0.414, 0.2874, 0.7962], ["O", 0.0921, 0.3826, 0.7341], ["O", 0.3191, 0.8577, 0.6399], ["O", 0.0852, 0.7432, 0.8031], ["Ge", 0.8305, 0.9941, 0.6124], ["O", 0.48, 0.9779, 0.5916], ["O", 0.175, 0.8313, 0.5913], ["O", 0.9175, 0.521, 0.9176], ["Ge", 0.9121, 0.6231, 0.8237], ["O", 0.1727, 0.4959, 0.7982], ["O", 0.873, 0.3456, 0.632], ["Ba", 0.452, 0.7779, 0.8662], ["O", 0.0433, 0.2838, 0.8344], ["O", 0.4621, 0.3879, 0.8623], ["O", 0.3675, 0.8806, 0.723], ["Ge", 0.2806, 0.1833, 0.6959], ["Ge", 0.9962, 0.4775, 0.7301], ["Ba", 0.5777, 0.1391, 0.6351], ["Ge", 0.8385, 0.4642, 0.6112], ["O", 0.943, 0.7697, 0.8455], ["O", 0.8925, 0.4331, 0.7605], ["O", 0.5299, 0.574, 0.8152], ["O", 0.3748, 0.2668, 0.9173], ["O", 0.4086, 0.5741, 0.7432], ["O", 0.8385, 0.6643, 0.5901], ["Ge", 0.2431, 0.9119, 0.8127], ["O", 0.1637, 0.4441, 0.6466], ["O", 0.3692, 0.88, 0.8279], ["O", 0.9931, 0.9683, 0.9668], ["O", 0.3698, 0.183, 0.9666], ["O", 0.6877, 0.831, 0.5914], ["Ge", 0.1167, 0.4813, 0.8316], ["O", 0.3304, 0.6748, 0.5927], ["O", 0.8293, 0.1611, 0.9659], ["O", 0.1382, 0.3395, 0.5945], ["Ba", 0.7498, 0.3538, 0.881], ["O", 0.6511, 0.4416, 0.926], ["Ge", 0.7086, 0.6591, 0.615], ["O", 0.9806, 0.9978, 0.5911], ["Ba", 0.3575, 0.3862, 0.6295], ["O", 0.3088, 0.9943, 0.781], ["O", 0.8296, 0.6461, 0.9655], ["O", 0.689, 0.9634, 0.639], ["Ba", 0.975, 0.2125, 0.7812], ["O", 0.3443, 0.6924, 0.9662], ["Ba", 0.6839, 0.7048, 0.9199], ["Ge", 0.7588, 0.1981, 0.7067], ["O", 0.3293, 0.1687, 0.5948], ["O", 0.951, 0.4864, 0.8342], ["Ba", 0.9918, 0.1327, 0.9337], ["O", 0.1634, 0.3442, 0.9646], ["O", 0.9109, 0.9597, 0.8057], ["O", 0.4125, 0.5455, 0.9062], ["O", 0.6544, 0.1291, 0.7374], ["Ba", 0.1655, 0.5232, 0.9248], ["Ge", 0.5994, 0.5598, 0.8463], ["Ge", 0.7766, 0.5106, 0.7615], ["O", 0.1881, 0.029, 0.8289], ["Ba", 0.1228, 0.9723, 0.6322], ["O", 0.5877, 0.6414, 0.6431], ["Ge", 0.9967, 0.9463, 0.8347], ["Ge", 0.9087, 0.0016, 0.7067], ["O", 0.9697, 0.0269, 0.8638], ["O", 0.8214, 0.8513, 0.6849], ["O", 0.0949, 0.0496, 0.6996], ["O", 0.8701, 0.1351, 0.6949], ["O", 0.5932, 0.135, 0.6884], ["O", 0.76, 0.5341, 0.6336]]}, "definitions": "The barrier for holes is the channel's valence edge less the insulator's, and that for electrons is the insulator's conduction edge less the channel's. By our own rule, the glass's valence edge passes over one filled level for every 20 anions, which in oxides usually puts it 0.2 to 0.7 eV under the highest, and with nitrogen can put it further. Its conduction edge passes over up to as many empty levels that are spread over fewer than ten atoms.", "run_times": ["r²SCAN and HSE06 on the channel's crystal (8 atoms): 8 s on 16 vCPUs (Intel Xeon).", "melt, quench and vibrations of the glass with PET-MAD, 6 runs (104 atoms): 1,744 to 1,913 s each on 4 vCPUs (AMD EPYC).", "r²SCAN relaxation of the glass in the DFT code, 6 runs (104 atoms): 133 to 1,072 s each on 16 vCPUs (AMD EPYC, Intel Xeon).", "levels of the glass in the DFT code, once with HSE06 and twice with dielectric-dependent PBE0, 6 runs (104 atoms): 379 to 655 s each on 16 vCPUs (AMD EPYC, Intel Xeon).", "melt and quench of the insulator on the channel with PET-MAD, 10 runs (279 atoms): 696 to 2,069 s each on 16 vCPUs (AMD EPYC, Intel Xeon).", "r²SCAN relaxation of the stack in the DFT code, 10 runs (375 atoms): 301 to 569 s each on 16 vCPUs (AMD EPYC, Intel Xeon)."]}